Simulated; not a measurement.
{"property": "hyperfine couplings of a paramagnetic defect, as ESR and ENDOR would see them", "host": "rutile GeO₂", "formula": "GeO2", "defect": "Cr on a site of Ge", "symbol": "Cr_Ge", "charge": -1, "spin_S": "3/2", "method": "Every coupling is calculated by DFT, and not measured, in the plane-wave PAW program VASP 6.6.1 (a patched build), with the tensors as in Szász, Hornos, Marsman and Gali (Phys. Rev. B 88, 075202). Each is under its method's name: the screened hybrid HSE06; DD-PBE0, an unscreened hybrid with a share of 1/ε∞ = 0.249 of exact exchange (with ε∞ from r²SCAN in our DFT code); the meta-GGA r²SCAN; or the GGA PBEsol. With less exact exchange a trapped carrier tends to spread further. The cell has 144 sites, on r²SCAN's lattice from our DFT code, with the Γ point alone, a cutoff of 400 eV and the PAW files Cr_pv, Ge_d_GW and O. The starting structure and the spin came from an earlier search over sites, shapes and spins, in r²SCAN and HSE06 in our DFT code. HSE06 relaxed it at that spin, aiming at forces under 0.05 eV/Å. Each method was then made self-consistent at that one structure and spin, from HSE06's orbitals. The contact term includes VASP's perturbative term for the core's polarisation at Cr and O, which VASP finds with a GGA's potential in every method. It leaves out the frozen core's polarisation at Ge. No zero-field splitting is given, since this method can't give one for spins on heavier atoms or on separate anions. The calculation is scalar-relativistic, with no spin–orbit coupling, and so has no g shift and no orbital term. It has no vibrations either. Nuclear spins, moments and abundances are from EasySpin's table, after Stone (IAEA INDC(NDS)-0658 and 0650).", "lab_check": "For transition-metal guests' own nuclei, the method missed its check against 28 measured couplings: HSE06's median error in a coupling's size was 39%, with 8 within 30%. DD-PBE0's was 39%, r²SCAN's 51% and PBEsol's 48%. Even the 16 d³ and d⁵ ions of V to Fe, which have little orbital moment, were all too small in size in HSE06, by 30 to 57%. The 5 d⁷ and d⁸ ions of Co, Ni and Cu, whose orbital term is left out, were all too large, by 15 to 216%. For nuclei other than transition-metal guests' own, the method passed its check against 73 measured couplings of 45 centres: HSE06's median error in a coupling's size was 7%, with 65 within 30%. DD-PBE0's was 7%, r²SCAN's 10% and PBEsol's 19%. HSE06's median error in 16 measured quadrupole couplings' sizes was 8%, and 58 of 71 centres had the point group of their source's model. Signs weren't checked, and many of the measured values were read from abstracts or from others' tables. Another 8 measured centres have no finished calculation.", "known_error": "In tests in HSE06 on a few centres, the largest coupling of the atom with the most spin changed by up to 7% in a cell twice as large (5 centres, in SiC, AlN, Si₃N₄ and HfO₂), by up to 3% with a higher cutoff and finer grids (9 centres), and by under 1% when relaxed further (10). In the first two of those tests, weaker couplings changed by up to 11% and 6%. All of those were at the Γ point. For five more centres in smaller cells of InGaZnO₄, In₂O₃ and ZnO, three of them at a mean-value point, the higher cutoff and finer grids changed none by over 4%. In narrower gaps the spin reaches further, and the errors are larger: for Se⁺ in Si, in PBEsol, 512 sites on a mesh changed the nearest Si's coupling by about 20%, and a weaker one by over a factor of two. Each PAW file was tested on a few small radicals or free ions, against all-electron X2C in PySCF in the same functional, with the coupling's operator by our own code. Each isotope below has VASP's error in a for the worst test with s-like spin, and for the worst with pure p or d spin, whose a comes from polarisation alone, where there was such a test. Those errors are percentages of the all-electron HSE06 value, and a positive one lies on the side away from zero. With p or d spin, much of r²SCAN's and PBEsol's difference from HSE06 in a is this error in the core's treatment, so b and the atoms' spins compare the functionals more fairly. The field gradients weren't tested in that way. Quadrupole couplings of B, Zn, Ga, Ge and In may be somewhat off. Searching 47 defects again, with three times the random moves, found a state that was over 0.1 eV lower at 5 of their 154 stable charges (3%), all in oxides.", "definitions": "Couplings are for H = S·A·I, with the state's whole spin S, and include the sign of the isotope's magnetic moment. The isotropic part a is the contact term. The axial part b is half of the dipolar principal value of largest size, so an axial tensor has a + 2b along its axis and a − b across it. At g = 2, 28.0 MHz splits a line by 1 mT. Vzz is the electric field gradient's principal value of largest size, and η is |Vxx − Vyy|/|Vzz|. In the methods other than HSE06, b and Vzz are from the principal values whose axes lie nearest to HSE06's. An atom's spin is the net spin, in electrons, of all the space that is nearer to it than to any other atom, so a vacancy's is shared among its neighbours. The parts by angular momentum are those within its PAW sphere, which misses much of a diffuse orbital and can take in some of a neighbour's. Places are in Å from the defect's middle. They and the axes are in the Cartesian frame of the primitive cell below. A small v is a vacancy.", "notes": ["Spin lies in the d shell of Cr. Except in high-spin d⁵ and octahedral d³, the missing orbital term can change its couplings by up to a factor of three, or even their sign."], "structure_in_HSE06": {"in_words": "One Cr lies on a 6-fold site of Ge, with 6 O at 1.94 to 1.97 Å.", "atoms_as_element_x_y_z_spin": ["Cr 0.00 0.00 0.00 2.81", "O -0.87 -0.87 1.50 0.02", "O 0.87 0.87 -1.50 0.02", "O 0.87 0.87 1.50 0.02", "O -0.87 -0.87 -1.50 0.02", "O -1.39 1.39 0.00 0.02", "O 1.39 -1.39 0.00 0.02"]}, "spin_on_all_atoms_by_element": {"HSE06": {"Cr": 2.81, "Ge": 0.03, "O": 0.16}, "DD-PBE0": {"Cr": 2.81, "Ge": 0.03, "O": 0.16}, "r²SCAN": {"Cr": 2.77, "Ge": 0.04, "O": 0.2}, "PBEsol": {"Cr": 2.71, "Ge": 0.05, "O": 0.24}}, "isotopes": {"⁵³Cr": {"I": "3/2", "γ/2π_MHz/T": -2.411, "Q_barn": -0.15, "natural_abundance_percent": 9.501, "tests_on_radicals": {"with pure d spin": {"all_electron_a_in_HSE06_MHz": 62.9, "VASP's_error_percent": {"HSE06": 1, "r²SCAN": 27, "PBEsol": 7}}}}, "⁷³Ge": {"I": "9/2", "γ/2π_MHz/T": -1.49, "Q_barn": -0.19, "natural_abundance_percent": 7.73, "tests_on_radicals": {"with s-like spin": {"all_electron_a_in_HSE06_MHz": -209, "VASP's_error_percent": {"HSE06": -3, "r²SCAN": -4, "PBEsol": 0}}, "with pure p spin": {"all_electron_a_in_HSE06_MHz": -60.2, "VASP's_error_percent": {"HSE06": -12, "r²SCAN": -18, "PBEsol": 1}}, "VASP's_error_in_b_in_HSE06_percent": -1}}, "¹⁷O": {"I": "5/2", "γ/2π_MHz/T": -5.774, "Q_barn": -0.0256, "natural_abundance_percent": 0.038, "tests_on_radicals": {"with s-like spin": {"all_electron_a_in_HSE06_MHz": -275, "VASP's_error_percent": {"HSE06": 3, "r²SCAN": 15, "PBEsol": 6}}, "with pure p spin": {"all_electron_a_in_HSE06_MHz": -58.8, "VASP's_error_percent": {"HSE06": 5, "r²SCAN": 69, "PBEsol": 19}}, "VASP's_error_in_b_in_HSE06_percent": 2}}}, "about_the_shells": "No symmetry was imposed on the runs. The approximate point group has those of the crystal's operations that keep the nearby atoms within 0.07 Å (0.2 Å in a flexible network, if its bonds match), and the main spins and their couplings within 15%, in HSE06 or on a mesh if one was run. Spins and tensors are averaged over it, since the supercell and its k-point often have less symmetry than the defect. Where they split like nuclei by more than that, the group found is too low. A shell is the nuclei of one element that lie about as far from the defect's middle and whose principal values match within about 5% of the largest, by symmetry or by chance. Its values are their mean, and its place, neighbours and axis are those of one of them. Only the defect's own atoms, those with the most spin and the most strongly coupled are given, and none that lies nearly as close to the defect's image in the next cell. The values are for one frozen structure, whose spin can be gathered on fewer atoms than ESR finds. A real centre that hops or tunnels between like distortions shows their average, and one on another of the host's sites may differ.", "approximate_point_group": "D2h", "shells": [{"nucleus": "⁵³Cr", "count": 1, "role": "the defect's own and the one with the most spin in HSE06", "place_Å": "0.00 0.00 0.00", "neighbours": "6 O at 1.94 to 1.97 Å", "spin_on_each_atom": {"HSE06": 2.814, "DD-PBE0": 2.811, "r²SCAN": 2.765, "PBEsol": 2.711}, "spin_in_its_sphere_in_HSE06": {"s": 0.022, "p": 0.027, "d": 2.801}, "isotropic_a_MHz": {"HSE06": 30.2, "DD-PBE0": 30.4, "r²SCAN": 27.7, "PBEsol": 27.2}, "core's_part_of_a_in_HSE06_MHz": 54.7, "axial_b_MHz": {"HSE06": 0.98, "DD-PBE0": 0.98, "r²SCAN": 0.85, "PBEsol": 1.04}, "principal_values_in_HSE06_MHz": [32.2, 29.8, 28.6], "axis_of_b_in_HSE06": "0.00 0.00 1.00", "quadrupole_coupling_eQVzz/h_MHz": {"HSE06": 4.99, "DD-PBE0": 4.99, "r²SCAN": 5.53, "PBEsol": 3.88}, "η_in_HSE06": 0.01}, {"nucleus": "⁷³Ge", "count": 2, "place_Å": "0.00 0.00 -2.86", "from_the_nearest_atom_with_the_most_spin_Å": 2.86, "neighbours": "6 O at 1.84 to 1.92 Å", "spin_on_each_atom": {"HSE06": 0.006, "DD-PBE0": 0.006, "r²SCAN": 0.007, "PBEsol": 0.009}, "spin_in_its_sphere_in_HSE06": {"s": 0.006, "p": 0.002}, "isotropic_a_MHz": {"HSE06": -6.56, "DD-PBE0": -6.58, "r²SCAN": -8.35, "PBEsol": -10.5}, "axial_b_MHz": {"HSE06": -0.17, "DD-PBE0": -0.17, "r²SCAN": -0.16, "PBEsol": -0.16}, "principal_values_in_HSE06_MHz": [-6.9, -6.4, -6.38], "axis_of_b_in_HSE06": "0.00 0.00 1.00", "quadrupole_coupling_eQVzz/h_MHz": {"HSE06": -24.5, "DD-PBE0": -24.5, "r²SCAN": -22.8, "PBEsol": -21.7}, "η_in_HSE06": 0.47}, {"nucleus": "¹⁷O", "count": 2, "place_Å": "-1.39 1.39 0.00", "from_the_nearest_atom_with_the_most_spin_Å": 1.96, "neighbours": "2 Ge at 1.84 Å and 1 Cr at 1.96 Å", "spin_on_each_atom": {"HSE06": 0.019, "DD-PBE0": 0.02, "r²SCAN": 0.024, "PBEsol": 0.027}, "spin_in_its_sphere_in_HSE06": {"s": -0.002, "p": -0.002}, "isotropic_a_MHz": {"HSE06": 4.68, "DD-PBE0": 4.6, "r²SCAN": 2.6, "PBEsol": 4.67}, "core's_part_of_a_in_HSE06_MHz": 0.05, "axial_b_MHz": {"HSE06": -0.88, "DD-PBE0": -0.87, "r²SCAN": -0.92, "PBEsol": -1.13}, "principal_values_in_HSE06_MHz": [5.64, 5.47, 2.93], "axis_of_b_in_HSE06": "0.71 0.71 0.00", "quadrupole_coupling_eQVzz/h_MHz": {"HSE06": 7.32, "DD-PBE0": 7.3, "r²SCAN": 7.15, "PBEsol": 7.15}, "η_in_HSE06": 0.39}, {"nucleus": "¹⁷O", "count": 4, "place_Å": "-0.87 -0.87 -1.50", "from_the_nearest_atom_with_the_most_spin_Å": 1.94, "neighbours": "2 Ge at 1.84 to 1.86 Å and 1 Cr at 1.94 Å", "spin_on_each_atom": {"HSE06": 0.025, "DD-PBE0": 0.025, "r²SCAN": 0.031, "PBEsol": 0.036}, "spin_in_its_sphere_in_HSE06": {"s": -0.001}, "isotropic_a_MHz": {"HSE06": 3.33, "DD-PBE0": 3.26, "r²SCAN": 1.3, "PBEsol": 3.22}, "core's_part_of_a_in_HSE06_MHz": 0.18, "axial_b_MHz": {"HSE06": -1.43, "DD-PBE0": -1.42, "r²SCAN": -1.48, "PBEsol": -1.81}, "principal_values_in_HSE06_MHz": [5.56, 3.95, 0.47], "axis_of_b_in_HSE06": "-0.71 0.71 0.00", "quadrupole_coupling_eQVzz/h_MHz": {"HSE06": 6.97, "DD-PBE0": 6.95, "r²SCAN": 6.8, "PBEsol": 6.78}, "η_in_HSE06": 0.73}, {"nucleus": "⁷³Ge", "count": 4, "place_Å": "-2.18 -2.19 -1.44", "from_the_nearest_atom_with_the_most_spin_Å": 3.41, "neighbours": "6 O at 1.86 to 1.94 Å", "spin_on_each_atom": {"HSE06": 0.002, "DD-PBE0": 0.002, "r²SCAN": 0.003, "PBEsol": 0.003}, "spin_in_its_sphere_in_HSE06": {"s": 0.001, "p": 0.001}, "isotropic_a_MHz": {"HSE06": -1.54, "DD-PBE0": -1.54, "r²SCAN": -2.12, "PBEsol": -2.7}, "axial_b_MHz": {"HSE06": -0.1, "DD-PBE0": -0.1, "r²SCAN": -0.1, "PBEsol": -0.1}, "principal_values_in_HSE06_MHz": [-1.74, -1.45, -1.43], "axis_of_b_in_HSE06": "0.67 0.67 0.32", "quadrupole_coupling_eQVzz/h_MHz": {"HSE06": 12.1, "DD-PBE0": 12.1, "r²SCAN": 11.1, "PBEsol": 11.0}, "η_in_HSE06": 0.26}, {"nucleus": "¹⁷O", "count": 4, "place_Å": "-1.36 1.36 -2.87", "from_the_nearest_atom_with_the_most_spin_Å": 3.46, "neighbours": "3 Ge at 1.86 to 1.92 Å", "spin_on_each_atom": {"HSE06": 0.002, "DD-PBE0": 0.002, "r²SCAN": 0.002, "PBEsol": 0.003}, "spin_in_its_sphere_in_HSE06": {"p": 0.001}, "isotropic_a_MHz": {"HSE06": -0.99, "DD-PBE0": -0.99, "r²SCAN": -1.31, "PBEsol": -1.79}, "core's_part_of_a_in_HSE06_MHz": 0.06, "axial_b_MHz": {"HSE06": -0.26, "DD-PBE0": -0.26, "r²SCAN": -0.25, "PBEsol": -0.26}, "principal_values_in_HSE06_MHz": [-1.51, -0.79, -0.68], "axis_of_b_in_HSE06": "0.46 -0.46 0.76", "quadrupole_coupling_eQVzz/h_MHz": {"HSE06": 7.95, "DD-PBE0": 7.94, "r²SCAN": 7.78, "PBEsol": 7.74}, "η_in_HSE06": 0.02}, {"nucleus": "⁷³Ge", "count": 4, "place_Å": "2.21 -2.21 1.43", "from_the_nearest_atom_with_the_most_spin_Å": 3.43, "neighbours": "6 O at 1.84 to 1.92 Å", "spin_on_each_atom": {"HSE06": 0.002, "DD-PBE0": 0.002, "r²SCAN": 0.002, "PBEsol": 0.003}, "spin_in_its_sphere_in_HSE06": {"s": 0.001, "p": 0.001}, "isotropic_a_MHz": {"HSE06": -1.09, "DD-PBE0": -1.09, "r²SCAN": -1.58, "PBEsol": -2.23}, "axial_b_MHz": {"HSE06": -0.1, "DD-PBE0": -0.1, "r²SCAN": -0.1, "PBEsol": -0.1}, "principal_values_in_HSE06_MHz": [-1.29, -1.0, -0.98], "axis_of_b_in_HSE06": "-0.62 0.62 -0.48", "quadrupole_coupling_eQVzz/h_MHz": {"HSE06": 24.7, "DD-PBE0": 24.8, "r²SCAN": 23.2, "PBEsol": 22.5}, "η_in_HSE06": 0.71}, {"nucleus": "¹⁷O", "count": 8, "place_Å": "0.85 -3.57 1.44", "from_the_nearest_atom_with_the_most_spin_Å": 3.94, "neighbours": "3 Ge at 1.87 to 1.92 Å", "spin_on_each_atom": {"HSE06": 0.001, "DD-PBE0": 0.001, "r²SCAN": 0.001, "PBEsol": 0.002}, "spin_in_its_sphere_in_HSE06": {"p": 0.001}, "isotropic_a_MHz": {"HSE06": -0.37, "DD-PBE0": -0.37, "r²SCAN": -0.5, "PBEsol": -0.66}, "core's_part_of_a_in_HSE06_MHz": 0.03, "axial_b_MHz": {"HSE06": -0.2, "DD-PBE0": -0.2, "r²SCAN": -0.21, "PBEsol": -0.21}, "principal_values_in_HSE06_MHz": [-0.78, -0.18, -0.16], "axis_of_b_in_HSE06": "-0.16 0.93 -0.35", "quadrupole_coupling_eQVzz/h_MHz": {"HSE06": 7.99, "DD-PBE0": 7.98, "r²SCAN": 7.82, "PBEsol": 7.78}, "η_in_HSE06": 0.04}], "agreement_between_methods": {"about": "Each is against HSE06. The overlap is 1 − Σ|s − s′|/Σ(|s| + |s′|) over all atoms, and is 1 where their spins are the same. The counts and the mean are over the shells above that have a principal value of 5 MHz or more in HSE06, and the mean is of the changes' sizes, in the principal value whose axis lies nearest to that of HSE06's largest. DD-PBE0 has nearly HSE06's share of exact exchange in this host, so their agreement is little test.", "DD-PBE0": {"overlap_of_the_atoms'_spins": 1.0, "shells_with_the_same_sign_of_a": "4 of 4", "same_strongest_shell": true, "mean_change_in_the_largest_principal_value_percent": 1}, "r²SCAN": {"overlap_of_the_atoms'_spins": 0.98, "shells_with_the_same_sign_of_a": "4 of 4", "same_strongest_shell": true, "mean_change_in_the_largest_principal_value_percent": 28}, "PBEsol": {"overlap_of_the_atoms'_spins": 0.97, "shells_with_the_same_sign_of_a": "4 of 4", "same_strongest_shell": true, "mean_change_in_the_largest_principal_value_percent": 19}}, "host_crystal": {"space_group": "P4_2/mnm", "primitive_cell_Å": ["0.0000 0.0000 2.8701", "4.4116 0.0000 0.0000", "0.0000 4.4116 0.0000"], "supercell_matrix": [[3, 0, 2], [-3, 2, 0], [-3, 0, 2]], "nearest_image_Å": 12.3}, "run_times": ["a rough start in PBEsol or PBEsol+U, an HSE06 relaxation, and the couplings in HSE06 and then in the three other methods, in VASP (144 atoms): 4,264 s on 16 vCPUs (AMD EPYC)."]}